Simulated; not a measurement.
{"formula": "SrCa2SnO", "space_group": "P4/mmm", "property": "band gap", "method": {"name": "HSE06, without phonons or spin–orbit coupling, but for the values that name the coupling", "program": "dft", "known_error": "In our tests HSE06 closed several narrow gaps, of up to 0.3 eV, and an optical one of 0.75 eV. A zero can also be false where the real crystal has a lower symmetry."}, "notes": ["The calculation keeps the crystal's symmetry, so it could miss a gap that needs orbitals or charges to order, or atoms to pair."], "caution": "The crystal's structure or ground state is in some doubt; see the notes after the results.", "values": {"band_gap_eV": 0.0, "band_gap_with_spin_orbit_eV": 0.0}, "structure": {"cell": {"a": 4.885, "c": 5.039}, "sites": [["Sr", "1a", 0, 0, 0], ["Ca", "2e", 0, 0.5, 0.5], ["Sn", "1c", 0.5, 0.5, 0], ["O", "1b", 0, 0, 0.5]], "relaxed_in": "r²SCAN", "starting_structure": "a calculated one, made by putting other elements into a structure from the Materials Project or the Crystallography Open Database and relaxing it with the learned potential PET-OMat"}, "ground_state": {"method": "r²SCAN", "program": "dft", "energy_above_hull_meV_per_atom": 29, "band_gap_eV": 0.0, "band_gap_with_spin_orbit_eV": 0.0, "magnetic_order": "none"}, "notes_on_the_results": {"notes": ["The bands touch, cross or nearly do, so any gap is under 0.05 eV.", "The band edges aren't followed once the gap has closed, so how far the bands overlap or have crossed is unknown.", "When HSE06 is made self-consistent with spin–orbit coupling, any gap is still under 0.05 eV.", "The remaining notes are on the crystal's structure and ground state.", "The ground state's bands, in r²SCAN, touch or overlap only slightly, and that functional can close a real gap."]}, "run_times": {"this_property": ["HSE06 single point with band energies (5 atoms, 128 k-points, bands at 3 k-points): 10 s on 16 vCPUs (AMD EPYC).", "HSE06+SOC single point with band energies (5 atoms, 128 k-points, bands at 1 k-point): 67 s on 16 vCPUs (AMD EPYC).", "Together these used 21 vCPU-minutes."]}}